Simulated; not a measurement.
{"material": "GaN with Zn on 12.5% of the cation sites and Hf on 12.5% of the cation sites, stress-free", "series": ["GaN with 6 X on cation sites and 6 Hf on cation sites, in a cell of 48 formula units, stress-free: the element X changes", "GaN with 6 Zn on cation sites and 6 X on cation sites, in a cell of 48 formula units, stress-free: the element X changes", "GaN with n Zn on cation sites and n Hf on cation sites, in a cell of 48 formula units, stress-free: the number n changes"], "method": "Plane-wave PAW DFT in our DFT code, with static nuclei, in a neutral periodic cell of 48 formula units, Ga36Zn6Hf6N48. Structures were searched with the learned potential PET-MAD, which also proposed the steps, and relaxed on r²SCAN+rVV10's forces at the k-point (¼, ¼, ¼). Values in r²SCAN, PBEsol and LDA are each relaxed again in that functional, on its own lattice, and HSE06's are single points on the r²SCAN+rVV10 structures. Energies, gaps and charges are taken on four k-points that include Γ, after a search for lower electronic states, which also tries spin in the main method, and in the others if the gap is narrow. A gap is between the last filled and the first empty level there, a defect's included. The smooth cutoff is centred at 570 eV, or 510 eV in HSE06. The cell's size and c/a are free, and it keeps its hexagonal shape. The cations are in one fixed quasi-random arrangement. Coordinations are Hoppe's effective ones, with their weighted bond lengths. The dopants' and vacancies' sites aren't searched again in the reversed state, so it can differ in energy. Uniform reversal is a climbing elastic band on which the columns of atoms along c are held in step. The atoms are otherwise free. A barrier is its top over the starting state. That top wasn't tested for a second unstable direction, so a lower way may lie beside it. The polarisation is half the charge that a reversal moves along c, by Berry phases. Those phases, and the images' and the reversed state's energies, are at (¼, ¼, ¼). The steepest slope is the field along c at which the band's own path would run downhill throughout. Nothing is relaxed in a field, so it only estimates the intrinsic coercive field. Real films switch by nuclei and moving walls, at lower fields. The free path holds no atoms, and its barrier depends on the cell's size. It was searched with PET-MAD, on which its way between the saddles rests. The other methods have only the saddle that is highest in the main one.", "known_errors": ["The checks against measurements give mean differences, for r²SCAN+rVV10 unless another method is named. Our marks were set beforehand. A value's is in brackets, and changes between compositions or stresses have to be within 50% of their size, with 80% going the right way.", "The polarisation, against the remanent one of AlScN, AlBN, AlYN, AlGdN, GaScN and ZnMgO films: 7% off on 15 values (mark 10%); the changes are 37% off; 6 of 6 go the right way. This met our marks.", "The steepest slope of a uniform reversal's energy against its polarisation, in stress-free cells, against alloy films' coercive fields: 4.0 times as large on 9 values (mark 50%). This missed our marks. In clamped AlScN it's 6 times. Films switch by nuclei and moving walls.", "That slope's relative changes, against those of coercive fields: the changes are 39% off; 12 of 14 go the right way. This met our marks.", "Barriers have no measured values. Other dopants weren't checked, nor the effects of vacancies.", "VASP's r²SCAN+rVV10 differs by 1% on 6 barriers (of 228 meV per formula unit on average).", "In undoped crystals, on 24 barriers (of 409 meV per formula unit on average), the differences from the RPA are 3% for r²SCAN+rVV10, 4% for r²SCAN, 8% for PBEsol, 4% for LDA and 2% for HSE06.", "The free path is searched twice, the second time harder, and the lower sound one is kept. ", "Our DFT code warns that the Berry phases' mesh is coarse, but 2×2×4 k-points changed 7 polarisations by 0.2% at most.", "Another quasi-random arrangement of the dopants changed 12 uniform barriers by 4% on average, and 19 meV per formula unit at most."], "starting_state": {"r²SCAN+rVV10": {"a_A": 3.242, "c_A": 5.198, "c_over_a": 1.604, "mean_u": 0.3812, "least_and_most_buckling_of_a_column_A": [0.46, 0.69], "volume_per_cation_site_A3": 23.66, "by_element": {"Ga": {"coordination": 3.9, "bond_A": 1.95, "bader_charge_e": 1.66}, "Hf": {"coordination": 4.0, "bond_A": 2.04, "bader_charge_e": 2.33}, "Zn": {"coordination": 3.9, "bond_A": 2.03, "bader_charge_e": 1.11}, "N": {"coordination": 3.9, "bond_A": 1.97, "bader_charge_e": -1.67}}}, "gap_eV": {"r²SCAN+rVV10": 1.66, "HSE06": 2.54}}, "uniform_reversal": {"by the layered hexagonal structure": {"motion": "Each buckled layer flattens, and buckles the other way.", "barrier_meV_per_formula_unit": {"r²SCAN+rVV10": 313.2, "r²SCAN": 320.4, "PBEsol": 295.9, "LDA": 307.1, "HSE06": 314.0}, "polarisation_uC_per_cm2": {"r²SCAN+rVV10": 124.9, "r²SCAN": 124.5, "PBEsol": 124.8, "LDA": 127.2}, "steepest_slope_as_a_field_there_and_back_MV_per_cm": {"r²SCAN+rVV10": [25.7, 27.1], "r²SCAN": [25.6, 26.8], "PBEsol": [24.2, 25.6], "LDA": [25.5, 26.8]}, "reversed_state's_energy_meV_per_formula_unit": {"r²SCAN+rVV10": -3.5, "r²SCAN": -3.3, "PBEsol": -3.4, "LDA": -3.8}, "r²SCAN+rVV10": {"anions'_mean_travel_against_the_cations_A": 1.234, "effective_charge_of_an_anion_over_that_travel_e": -2.99, "images": {"charge_switched_uC_per_cm2": [0.0, 7.4, 18.8, 36.3, 61.2, 91.6, 125.2, 157.9, 188.4, 213.6, 231.1, 242.3, 249.7], "energy_meV_per_formula_unit": [0.0, 14.0, 54.7, 120.7, 205.4, 282.0, 313.4, 283.7, 208.4, 123.2, 55.5, 11.9, -3.5], "largest_force_left_eV_per_A": 0.05}}, "top": {"r²SCAN+rVV10": {"a_A": 3.365, "c_A": 4.702, "c_over_a": 1.397, "mean_u": 0.5002, "least_and_most_buckling_of_a_column_A": [0.0, 0.01], "volume_per_cation_site_A3": 23.06, "by_element": {"Ga": {"coordination": 3.6, "bond_A": 1.952, "bader_charge_e": 1.69}, "Hf": {"coordination": 4.4, "bond_A": 2.08, "bader_charge_e": 2.37}, "Zn": {"coordination": 3.6, "bond_A": 2.032, "bader_charge_e": 1.14}, "N": {"coordination": 3.7, "bond_A": 1.976, "bader_charge_e": -1.71}}}, "gap_eV": {"r²SCAN+rVV10": 1.3, "HSE06": 2.19}}}}, "lowest_free_path_found": {"search": "PET-MAD relaxed 10 paths, towards 1 reversed state. The one that was kept, by its r²SCAN+rVV10 top, began as the route by the layered hexagonal structure, taken by single columns. It has 13 high summits in PET-MAD, of which r²SCAN+rVV10 refined 1.", "barrier_meV_per_formula_unit": {"r²SCAN+rVV10": 92.9, "r²SCAN": 87.5, "PBEsol": 87.0, "LDA": 93.1, "HSE06": 83.6}, "r²SCAN+rVV10": {"barrier_eV_per_cell": 4.46, "barrier_over_the_lowest_uniform_one": 0.3, "columns_at_the_top": {"under a fifth of the way": 16, "on their way": 2, "over four fifths of the way": 6}}, "top": {"r²SCAN+rVV10": {"a_A": 3.254, "c_A": 5.267, "c_over_a": 1.619, "mean_u": 0.4527, "least_and_most_buckling_of_a_column_A": [-0.71, 0.69], "volume_per_cation_site_A3": 24.15, "by_element": {"Ga": {"coordination": 3.9, "bond_A": 1.945, "bader_charge_e": 1.66}, "Hf": {"coordination": 4.0, "bond_A": 2.048, "bader_charge_e": 2.34}, "Zn": {"coordination": 3.7, "bond_A": 2.017, "bader_charge_e": 1.11}, "N": {"coordination": 3.9, "bond_A": 1.965, "bader_charge_e": -1.68}}}, "gap_eV": {"r²SCAN+rVV10": 1.58, "HSE06": 2.44}}}, "changes": {"from": "GaN, stress-free", "the barrier to uniform reversal by the layered hexagonal structure, in meV per formula unit": {"r²SCAN+rVV10": -177.0, "r²SCAN": -175.0, "PBEsol": -172.2, "LDA": -179.9, "HSE06": -175.7, "methods_agree_on_the_sign": "yes"}, "the barrier on the lowest free path found, in meV per formula unit": {"r²SCAN+rVV10": -33.3, "r²SCAN": -32.5, "PBEsol": -31.5, "LDA": -33.5, "HSE06": -32.8, "methods_agree_on_the_sign": "yes"}, "the polarisation that reverses by the layered hexagonal structure, in μC/cm²": {"r²SCAN+rVV10": -9.3, "r²SCAN": -9.0, "PBEsol": -8.9, "LDA": -9.4, "methods_agree_on_the_sign": "yes"}}, "r²SCAN+rVV10_structure_at_the_top_by_the_layered_hexagonal_structure": {"cell_A": [[10.095, 0.0, 0.0], [0.0, 11.657, 0.0], [0.0, 0.0, 9.404]], "fractional_positions": {"Ga": "0.9985 0.0037 0.9683; 0.1637 0.2475 0.9640; 0.0019 0.1644 0.2221; 0.1675 0.4121 0.2129; 0.9959 0.9987 0.4710; 0.1649 0.2467 0.4768; 0.9998 0.1664 0.7179; 0.1615 0.4127 0.7284; 0.9982 0.4997 0.9650; 0.0029 0.6706 0.2274; 0.1680 0.9249 0.2310; 0.9984 0.4990 0.4758; 0.1642 0.7548 0.4803; 0.9966 0.6656 0.7128; 0.1668 0.9237 0.7076; 0.3308 0.1663 0.2255; 0.4985 0.4080 0.2233; 0.5020 0.2448 0.4801; 0.3345 0.5003 0.9569; 0.5045 0.7526 0.9503; 0.4971 0.9262 0.2117; 0.5016 0.7578 0.4907; 0.4999 0.9223 0.7277; 0.8344 0.2456 0.9622; 0.6665 0.1601 0.2214; 0.6666 0.9960 0.4703; 0.8322 0.2451 0.4778; 0.6687 0.1614 0.7197; 0.8351 0.4145 0.7207; 0.6659 0.5024 0.9537; 0.8333 0.7520 0.9632; 0.8356 0.9222 0.2134; 0.6688 0.4979 0.4879; 0.8356 0.7545 0.4768; 0.6717 0.6689 0.7180; 0.8331 0.9204 0.7262", "Hf": "0.1626 0.7552 0.9554; 0.4989 0.2481 0.9590; 0.3341 0.6680 0.2204; 0.3325 0.4956 0.4891; 0.8345 0.4124 0.2200; 0.6687 0.6706 0.2239", "Zn": "0.3304 0.0020 0.9643; 0.3372 0.0032 0.4751; 0.3300 0.1615 0.7132; 0.5035 0.4131 0.7201; 0.3346 0.6691 0.7213; 0.6681 0.9943 0.9701", "N": "0.0007 0.0024 0.2205; 0.1607 0.2510 0.2202; 0.9982 0.1648 0.4734; 0.1565 0.4131 0.4722; 0.9985 0.0020 0.7193; 0.1606 0.2513 0.7208; 0.9978 0.1686 0.9671; 0.1662 0.4194 0.9689; 0.0085 0.5056 0.2195; 0.1619 0.7569 0.2114; 0.0009 0.6651 0.4716; 0.1585 0.9149 0.4697; 0.9972 0.4998 0.7216; 0.1602 0.7519 0.7248; 0.9905 0.6622 0.9689; 0.1573 0.9223 0.9696; 0.3317 0.0017 0.2220; 0.5043 0.2458 0.2118; 0.3334 0.1775 0.4539; 0.5101 0.4116 0.4647; 0.3324 0.9946 0.7179; 0.5056 0.2447 0.7281; 0.3241 0.1714 0.9859; 0.5002 0.4257 0.9780; 0.3330 0.4911 0.2300; 0.5014 0.7610 0.2218; 0.3322 0.6727 0.4580; 0.5046 0.9150 0.4726; 0.3272 0.4974 0.7142; 0.5081 0.7494 0.7201; 0.3412 0.6642 0.9832; 0.4996 0.9118 0.9671; 0.6679 0.9979 0.2341; 0.8337 0.2405 0.2231; 0.6674 0.1656 0.4701; 0.8336 0.4155 0.4631; 0.6694 0.9992 0.7065; 0.8328 0.2514 0.7174; 0.6759 0.1636 0.9710; 0.8318 0.4150 0.9781; 0.6590 0.4957 0.2207; 0.8432 0.7557 0.2240; 0.6678 0.6647 0.4640; 0.8346 0.9156 0.4701; 0.6756 0.5040 0.7213; 0.8344 0.7514 0.7166; 0.6693 0.6669 0.9782; 0.8400 0.9130 0.9698"}}, "run_times": ["one route's r²SCAN+rVV10 relaxations and elastic bands in our DFT code, with starts and steps from PET-MAD (96 atoms): 922 s on 8 vCPUs (AMD EPYC).", "a search for paths with PET-MAD, and its r²SCAN+rVV10 saddles in our DFT code, 2 runs (96 atoms): 3,714 to 4,771 s each on 16 vCPUs (AMD EPYC, Intel Xeon).", "r²SCAN+rVV10 single points in our DFT code, with a search for lower electronic states and Bader charges (96 atoms): 680 s on 16 vCPUs (Intel Xeon).", "the phases, bands and saddle relaxed again in r²SCAN, in our DFT code, with steps from PET-MAD (96 atoms): 735 s on 8 vCPUs (AMD EPYC).", "r²SCAN single points in our DFT code, with a search for lower electronic states (96 atoms): 250 s on 16 vCPUs (AMD EPYC).", "the phases, bands and saddle relaxed again in PBEsol, in our DFT code, with steps from PET-MAD (96 atoms): 601 s on 8 vCPUs (AMD EPYC).", "PBEsol single points in our DFT code, with a search for lower electronic states (96 atoms): 95 s on 16 vCPUs (AMD EPYC).", "the phases, bands and saddle relaxed again in LDA, in our DFT code, with steps from PET-MAD (96 atoms): 506 s on 8 vCPUs (AMD EPYC).", "LDA single points in our DFT code, with a search for lower electronic states (96 atoms): 76 s on 16 vCPUs (AMD EPYC).", "HSE06 single points in our DFT code, with a search for lower electronic states (96 atoms): 104 s on one H200.", "r²SCAN+rVV10 single points in our DFT code, with a search for lower electronic states and Berry phases (96 atoms): 431 s on 16 vCPUs (AMD EPYC).", "r²SCAN single points in our DFT code, with a search for lower electronic states and Berry phases (96 atoms): 415 s on 16 vCPUs (AMD EPYC).", "PBEsol single points in our DFT code, with a search for lower electronic states and Berry phases (96 atoms): 133 s on 16 vCPUs (AMD EPYC).", "LDA single points in our DFT code, with a search for lower electronic states and Berry phases (96 atoms): 98 s on 16 vCPUs (AMD EPYC)."]}